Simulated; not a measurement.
{"formula": "Ti4NbRu5", "space_group": "P4/mmm", "property": "optical response and colour of a metal", "method": {"name": "r²SCAN", "program": "dft", "known_error": "In our tests on 21 metals, its reflectance near 633 nm missed the measured one by 4 percentage points in the median, but by 19 to 28 in copper, TiN and AuAl₂, and in an earlier test by 38 in VN."}, "notes": ["The spectrum is that of independent particles, without local fields or spin–orbit coupling. The free electrons' damping isn't calculated, but taken as 0.1 eV. The transitions between bands are smeared by 0.1 eV, and their lifetimes, which would smooth peaks and dips, are left out.", "A reflectance is a flat surface's at normal incidence, and the colour is that of its mirror reflection in daylight. They and ε are means over polarisations. The film is free-standing and has that mean ε, and the sunlight is AM1.5G. The sphere is far smaller than the wavelength, and a value for a range is a mean over photon energy.", "The lowest plasmon is taken as the first energy at which ε₁ rises through zero with an ε₂ under 2, or under 5 if that zero is sharp. The strongest peak of energy loss can lie far higher. Over 8 eV ε₁ often grazes zero, so the plasmon can be many eV wide, and another zero could have counted. Its energy hasn't been tested against measurement."], "structure": {"cell": {"a": 3.079, "c": 15.471}, "sites": [["Ti", "2g", 0, 0, 0.2045], ["Ti", "2g", 0, 0, 0.4015], ["Nb", "1a", 0, 0, 0], ["Ru", "1d", 0.5, 0.5, 0.5], ["Ru", "2h", 0.5, 0.5, 0.1058], ["Ru", "2h", 0.5, 0.5, 0.3021]], "relaxed_in": "r²SCAN", "starting_structure": "a calculated one from the Alexandria database"}, "values": {"unscreened_plasma_energy_of_free_electrons_eV": 3.93, "least_unscreened_plasma_energy_over_polarisations_eV": 2.95, "polarisation_of_plasmon_and_onset": "across c", "lowest_plasmon_eV": 10.93, "interband_onset_eV": null, "reflectance_percent": {"450 nm": 64, "550 nm": 59, "633 nm": 58, "650 nm": 57}, "permittivity_at_633_nm": {"ε1": 22, "ε2": 34}, "interband_ε2": {"0.5 eV": 49, "0.75 eV": 34, "1 eV": 26, "1.25 eV": 20, "1.5 eV": 22, "2 eV": 35, "3 eV": 29, "5 eV": 16}, "colour_CIELAB": {"L*": 81, "a*": 0, "b*": -4, "C*": 4}, "sunlight_absorbed_by_an_opaque_piece_percent": 42, "daylight_through_a_10_nm_film_percent": 11, "width_of_hyperbolic_range_eV": 0.0, "absorption_of_a_small_sphere_in_water_um2_per_um3": {"400 to 700 nm": 6.5, "700 to 1350 nm": 3.5}, "mean_interband_ε2_from_800_to_2500_nm": 28}, "ground_state": {"method": "r²SCAN", "program": "dft", "energy_above_hull_meV_per_atom": 8, "magnetic_order": "none"}, "notes_on_the_results": {"notes": ["The free electrons' plasma energy is 3.93 eV (4.3 across c and 3.0 along c). The plasmon is given for light polarised across c, where the crystal conducts best. That polarisation's ε₁ first rises through zero at 0.88 eV, but with an ε₂ of 31 that is too damped to count as a plasmon. The lowest zero that is sharp, or has little loss, is the plasmon at 10.93 eV.", "Up to 8 eV, the mean ε₂ of the transitions between bands has a local peak of 41 at 2.6 eV. For light polarised across c, the ε₂ of the transitions between bands is already over 1 at 0.3 eV, the lowest energy that is looked at, so no onset is given. A clear window, in which it stays under 1 just above the plasmon, is looked for only where the plasmon lies under 5 eV.", "Between 0.5 and 5 eV, a small sphere of it in water absorbs with its most prominent peak at 1.15 eV, where its cross-section for each volume is 4.0 μm² per μm³ and ε is 9.4 + 22i for the polarisation that absorbs most. By 5 eV that cross-section has risen further, to 29. The sphere's plasmon needs ε₁ near −3.5 and a small ε₂.", "From 2.71 eV to 2.78 eV, ε₁ is negative for one polarisation and positive for another. But to count as hyperbolic it has to be larger in size than ε₂ in both, and no such range is 0.05 eV wide. Within that stretch it comes nearest at 2.75 eV, where ε is −1.7 + 37i across c and 1.5 + 39i along c."]}, "run_times": {"this_property": ["r²SCAN single point with independent-particle optics (10 atoms, 392 k-points, 169 bands, k·p interpolation between the k-points): 2.3 min on 4 vCPUs (AMD EPYC)."]}}